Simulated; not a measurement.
{"formula": "SrCa2Sc6O12", "space_group": "P-3", "property": "electronic permittivity and Born charges", "method": {"name": "HSE06 perturbation theory, with the ions held, on the structure from r²SCAN", "program": "dft", "known_error": "In our tests of HSE06 on 19 crystals without moments, the electronic permittivity was typically 2% from the measured one, and at worst 35% too low."}, "notes": ["The indices and the reflectance, at normal incidence, hold well below the gap and above the vibrations, and the polarisability is by Clausius and Mossotti's relation. A single permittivity is a mean over directions, and the single index and the reflectance follow from the mean electronic permittivity. The principal indices are listed lowest first, and the birefringence is their spread.", "Tensors have x along a and y in the plane of a and b, and a Born tensor is that of the atom at its site's listed position, with a row for each direction of the field. An element's sites are numbered in the structure's order.", "The remaining notes are on the crystal's structure and ground state.", "The gap in r²SCAN is typically 20 to 30% too narrow, by our tests."], "caution": "Some of these results are doubtful; see the notes after them.", "values": {"electronic_permittivity": 3.91, "refractive_index": 1.98, "principal_refractive_indices": [1.964, 1.964, 2.003], "birefringence": 0.039, "reflectance_below_the_gap": 0.108, "electronic_polarisability_Å3_per_formula_unit": 29.9, "electronic_permittivity_tensor": [[3.86, 0, 0], [0, 3.86, 0], [0, 0, 4.01]], "born_charges_e": [{"site": "Sr", "mean": 2.71, "tensor": [[3.05, 0.06, 0], [-0.06, 3.05, 0], [0, 0, 2.05]]}, {"site": "Ca", "mean": 2.44, "tensor": [[2.41, 0.02, 0], [-0.02, 2.41, 0], [0, 0, 2.51]]}, {"site": "Sc", "mean": 3.7, "tensor": [[3.57, -0.24, -0.01], [-0.19, 3.5, 0.02], [-0.01, 0.02, 4.03]]}, {"site": "O1", "mean": -2.54, "tensor": [[-2.15, -0.51, -0.05], [-0.52, -2.86, 0.04], [-0.03, 0.02, -2.59]]}, {"site": "O2", "mean": -2.43, "tensor": [[-2.3, 0.07, -0.01], [0.05, -2.38, -0.02], [-0.01, -0.02, -2.61]]}]}, "structure": {"cell": {"a": 9.632, "c": 3.164}, "sites": [["Sr", "1a", 0, 0, 0], ["Ca", "2d", "1/3", "2/3", 0.2483], ["Sc", "6g", 0.002, 0.3501, 0.2552], ["O", "6g", 0.1078, 0.8099, 0.2467], ["O", "6g", 0.1275, 0.525, 0.7498]], "relaxed_in": "r²SCAN", "starting_structure": "a calculated one from the Materials Project"}, "ground_state": {"method": "r²SCAN", "program": "dft", "energy_above_hull_meV_per_atom": 30, "magnetic_order": "none"}, "notes_on_the_results": {"notes": ["The structure's stability wasn't tested in HSE06. In r²SCAN a vibration at Γ is imaginary, at 61i cm⁻¹."]}, "run_times": {"this_property": ["HSE06 single point (21 atoms, 20 k-points): 14 s on 16 vCPUs (AMD EPYC).", "HSE06 DFPT permittivity and Born charges with their ground state (21 atoms, 20 k-points, further k-points of its own for the field's response): 83 s on 16 vCPUs (AMD EPYC).", "Together these used 26 vCPU-minutes."]}}